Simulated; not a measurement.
{"reaction": "Si(OMe)3(OAc) → Si(OMe)3 + OAc", "what": "Loss of OAc from (acetato)trimethoxysilane as a radical, in the gas", "ligands": {"OMe": "methoxo", "OAc": "acetato"}, "about": "Each species is calculated as one uncharged molecule in vacuum, in its lowest form found, whatever its form in a real solid, liquid or vapour. Molecules are chosen to fill series, and some have never been made.", "series": ["Loss of X from Si(OMe)3X as a radical, in the gas", "Loss of OAc from Si(OAc)Z3 as a radical, in the gas"], "method": {"program": "The DFT code, in Gaussian basis sets, with all electrons and scalar relativity (X2C).", "structures": "Shapes, conformers and spins were searched with the learned potential OrbMol-v2. The lowest few of each spin were then relaxed in PBE0-D3(BJ), which also gave the harmonic vibrations. That used x2c-TZVPPall on C and H, and the energies' basis on other atoms.", "energies": "Single points on those structures, each with a search for lower electronic states, in x2c-TZVPPall (quadruple zeta from K on) with added diffuse functions, and with no counterpoise correction. Open shells are unrestricted, and so is a singlet where that lowers it. Each species has the spin that is lowest in ωB97M-V, which is the main method. ωB97M(2) is a double hybrid.", "CCSD(T)": "On restricted Hartree–Fock orbitals, in x2c-TZVPPall, plus MP2's change on going to x2c-QZVPPall with added diffuse functions. Hf to Hg instead have cc-pwCVTZ-PP and cc-pwCVQZ-PP, with core potentials. The valence is correlated, with any shells just under it, and the rest is frozen. It isn't extrapolated to a complete basis. Where CCSD(T)'s reference wasn't Hartree–Fock's lowest determinant, both runs of MP2 kept that reference, by maximum overlap. ", "thermal_terms": "An ideal gas at 1 bar, of rigid rotors with PBE0-D3(BJ)'s unscaled harmonic vibrations. The entropy of modes under about 100 cm⁻¹ is damped by Grimme's formula. Only one conformer counts, so entropies and free energies of floppy molecules are rough. All the methods share these terms, and the spin–orbit shift.", "charges_and_bond_orders": "Intrinsic charges and spin populations come from the DFT code's own form of intrinsic atomic orbitals, and bond orders are Wiberg–Mayer indices in similar orbitals.", "spin_orbit_coupling": "Only degenerate radicals' first-order lowering is counted, from their PBE0 orbitals, or for a free atom from the DFT code's built-in PBE atom."}, "check_against_measurements": "This reaction counts as unchecked, as the check had too few cases like it. On 36 measured main-group bond enthalpies (nearly all to H, halogens or alkyls, and none of them to Ga or In), ωB97M-V is off by a mean of 10 kJ/mol (3.1%), and passes the marks that were set beforehand.", "check_of_the_search": "Of 139 random reactions that were searched again, with 2.5 times the effort and other random starts, 0 of 263 species and 2 of 32 saddles came out over 4 kJ/mol lower. The largest fall in a barrier was 41 kJ/mol (13%). The reaction enthalpies moved by a mean of 0.1 kJ/mol (0.04%). That leaves out 1 whose repeat hadn't ended.", "doubts": ["Some of these results are doubtful; see the notes after them."], "products_less_reactants": {"enthalpy_at_298_K_kJ_per_mol": {"ωB97M-V": 541.0, "PBE0-D3(BJ)": 496.7, "r²SCAN-D4": 477.9, "ωB97M(2)": 529.7, "CCSD(T)": 534.7}, "agreement": "The 5 values agree on its sign. They span 63 kJ/mol, or 12% of ωB97M-V's.", "its_parts_kJ_per_mol": {"ωB97M-V electronic energy": 554.9, "spin–orbit shift": 0.0, "PBE0-D3(BJ) zero-point energy": -15.9, "heating to 298 K": 1.9}, "PBE0-D3(BJ)_entropy_at_298_K_J_per_mol_K": 187, "ωB97M-V_Gibbs_energy_at_1_bar_kJ_per_mol": {"298 K": 485, "500 K": 446, "700 K": 408}, "D3(BJ)_dispersion's_part_of_PBE0's_value_kJ_per_mol": 13.7}, "the_broken_bond_in_PBE0-D3(BJ)": {"ligand": "OAc", "binds": "by 1 of its 2 possible donor atoms", "distances_Å": {"Si–O": [1.673, 2.914]}, "sum_of_those_bonds'_orders": 0.69, "relaxed_force_constant_N_per_m": 374, "ligand's_intrinsic_charge_e": -0.5, "ligand's_Bader_charge_e": -0.84, "electronic_energy_to_part_the_unrelaxed_fragments_kJ_per_mol": 535, "their_relaxation_afterwards_kJ_per_mol": {"the rest": -8, "the ligand": -17}}, "ceilings_on_the_rate": {"method": "A rough ceiling, as no path was searched: the equilibrium constant, times the rate at which the two products would rejoin if every collision of hard spheres 5 Å across did so, and at most kT/h. A barrier to rejoining, a change of spin or the need to line up makes the real rate lower, perhaps by powers of ten. It's the forward rate alone, in the high-pressure limit, so a small molecule at a reactor's pressure can be far slower, and a surface far faster. The rates aren't checked against measurements, and an error of 10 kJ/mol changes one 8-fold at 300 °C. The methods share their entropies, whose error can be tenfold too, and isn't in the spread.", "200 °C": {"log10_of_the_rate_per_s": {"ωB97M-V": -40.0, "PBE0-D3(BJ)": -35.2, "r²SCAN-D4": -33.1, "ωB97M(2)": -38.8, "CCSD(T)": -39.3}, "spread_across_methods_in_powers_of_ten": 7.0, "in_ωB97M-V": {"set_by": "the products' parting", "ΔH_kJ_per_mol": 540, "log10_of_the_prefactor_of_exp(−ΔH/RT)_per_s": 19.6}}, "300 °C": {"log10_of_the_rate_per_s": {"ωB97M-V": -29.6, "PBE0-D3(BJ)": -25.6, "r²SCAN-D4": -23.9, "ωB97M(2)": -28.6, "CCSD(T)": -29.1}, "spread_across_methods_in_powers_of_ten": 5.7, "in_ωB97M-V": {"set_by": "the products' parting", "ΔH_kJ_per_mol": 539, "log10_of_the_prefactor_of_exp(−ΔH/RT)_per_s": 19.5}}, "400 °C": {"log10_of_the_rate_per_s": {"ωB97M-V": -22.3, "PBE0-D3(BJ)": -18.9, "r²SCAN-D4": -17.4, "ωB97M(2)": -21.5, "CCSD(T)": -21.8}, "spread_across_methods_in_powers_of_ten": 4.9, "in_ωB97M-V": {"set_by": "the products' parting", "ΔH_kJ_per_mol": 538, "log10_of_the_prefactor_of_exp(−ΔH/RT)_per_s": 19.4}}}, "species": [{"species": "Si(OMe)3(OAc)", "name": "(acetato)trimethoxysilane", "formula": "C5H12O5Si", "spin": "singlet", "starts_relaxed": {"by the learned potential": 40, "by DFT, until clearly higher": 4}, "in_PBE0-D3(BJ)": {"bonds_to_the_centre": [{"ligand": "OMe", "count": 3, "distances_Å": {"Si–O": 1.618}, "bond_order": 0.79, "relaxed_force_constant_N_per_m": 512, "ligand's_intrinsic_charge_e": -0.45}, {"ligand": "OAc", "count": 1, "binds": "by 1 of its 2 possible donor atoms", "distances_Å": {"Si–O": [1.673, 2.914]}, "sum_of_those_bonds'_orders": 0.69, "relaxed_force_constant_N_per_m": 374, "ligand's_intrinsic_charge_e": -0.5}], "angles_degrees": {"O–Si–O": [100, 108, 109, 111, 114, 115]}, "centre's_charge_e": {"intrinsic": 1.83, "Bader": 3.27}, "dipole_moment_D": 1.4, "highest_filled_level_eV": -8.08, "orbital_gap_eV": 7.87, "zero_point_energy_kJ_per_mol": 476.5, "entropy_at_298_K_J_per_mol_K": 525, "strongest_harmonic_infrared_bands_[cm⁻¹,km/mol]": [[1037, 144], [1157, 557], [1222, 411], [1306, 274], [1813, 275]], "atoms_Å": "Si 0.000 0.000 0.000; C -1.717 -0.840 -1.856; O -1.302 -0.816 -0.508; H -2.620 -1.446 -1.919; H -1.940 0.167 -2.218; H -0.952 -1.284 -2.501; C 0.929 2.470 -0.615; O -0.124 1.535 -0.469; H 1.812 2.001 -1.053; H 1.201 2.891 0.353; H 0.578 3.263 -1.275; C 2.015 -1.781 -0.117; O 1.400 -0.594 -0.562; H 2.834 -2.015 -0.797; H 1.315 -2.622 -0.110; H 2.426 -1.652 0.888; O -0.134 -0.245 1.649; C 0.703 0.323 2.528; C 0.379 -0.052 3.939; O 1.604 1.047 2.195; H 1.087 0.411 4.620; H 0.404 -1.138 4.045; H -0.637 0.268 4.174"}}, {"species": "Si(OMe)3", "name": "trimethoxosilicon", "formula": "C3H9O3Si", "spin": "doublet", "⟨S²⟩_in_ωB97M-V": 0.751, "starts_relaxed": {"by the learned potential": 32, "by DFT, until clearly higher": 2}, "in_PBE0-D3(BJ)": {"bonds_to_the_centre": [{"ligand": "OMe", "count": 3, "distances_Å": {"Si–O": 1.635}, "bond_order": 0.82, "relaxed_force_constant_N_per_m": 456, "ligand's_intrinsic_charge_e": -0.45}], "angles_degrees": {"O–Si–O": [108]}, "centre's_charge_e": {"intrinsic": 1.34, "Bader": 2.45}, "centre's_intrinsic_spin_population": 0.73, "dipole_moment_D": 0.55, "highest_filled_level_eV": -5.62, "orbital_gap_eV": 3.81, "zero_point_energy_kJ_per_mol": 335.6, "entropy_at_298_K_J_per_mol_K": 427, "strongest_harmonic_infrared_bands_[cm⁻¹,km/mol]": [[823, 181], [1141, 726], [1209, 246], [3029, 204], [3098, 80]], "atoms_Å": "Si 0.000 0.000 0.000; C 1.445 -1.307 1.879; O 1.193 -0.985 0.527; H 1.682 -0.411 2.458; H 2.299 -1.983 1.908; H 0.588 -1.808 2.337; C 0.248 -0.805 -2.572; O 0.193 0.224 -1.608; H 0.373 -0.341 -3.551; H 1.093 -1.473 -2.386; H -0.674 -1.394 -2.581; C -0.594 2.602 0.453; O 0.165 1.447 0.743; H -0.453 2.915 -0.584; H -1.661 2.433 0.629; H -0.255 3.400 1.113"}}, {"species": "OAc", "name": "the neutral radical of the acetato ligand", "formula": "C2H3O2", "smiles": "CC([O])=O", "spin": "doublet", "⟨S²⟩_in_ωB97M-V": 0.757}], "notes_on_the_results": {"doubts": ["The DFT code warned of OAc in CCSD(T) (other roots, reference not lowest), so that method's value is less sure."]}, "run_times": ["search over shapes, conformers and spins, with the learned potential OrbMol-v2, 3 runs (7 to 23 atoms): 19 to 151 s each on 4 vCPUs (AMD EPYC).", "PBE0-D3(BJ) relaxations and vibrations, in the DFT code, 2 runs (16 to 23 atoms): 60 to 302 s each on 8 vCPUs (AMD EPYC).", "single points in four functionals, with PBE0's charges and bond orders, in the DFT code, 2 runs (16 to 23 atoms): 38 to 166 s each on 8 vCPUs (AMD EPYC).", "PBE0-D3(BJ) relaxations and vibrations, in the DFT code (7 atoms): 73 s on 4 vCPUs (AMD EPYC).", "single points in four functionals, with PBE0's charges and bond orders, in the DFT code (7 atoms): 21 s on 4 vCPUs (AMD EPYC).", "CCSD(T) in a triple-zeta basis, and MP2 in a quadruple-zeta one, in the DFT code (23 atoms): 30 s on one H200.", "CCSD(T) in a triple-zeta basis, and MP2 in a quadruple-zeta one, in the DFT code (16 atoms): 532 s on 16 vCPUs (AMD EPYC).", "CCSD(T) in a triple-zeta basis, and MP2 in a quadruple-zeta one, in the DFT code, 2 runs (7 atoms): 58 to 77 s each on 8 vCPUs (AMD EPYC, Intel Xeon).", "PBE0-D3(BJ) single points of the two unrelaxed fragments, in the DFT code (16 atoms): 10 s on 8 vCPUs (AMD EPYC)."]}